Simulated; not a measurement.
{"formula": "KYbSiS4", "space_group": "P2_1", "property": "relaxed structure and ground state", "method": {"name": "LAK", "program": "VASP 6.6.1", "in_general": "The crystal is relaxed with density functional theory in VASP, a plane-wave PAW code, using LAK, a meta-GGA functional, with spin. DFT starts from a learned potential's guess (PET-MAD or PET-OMat) where that lies near the starting structure, and from the starting structure too where the guess goes far. A few collinear magnetic orders are tried wherever a moment survives, and the relaxation keeps the starting symmetry unless such an order lowers it. All this is at 0 K, for perfectly ordered crystals, without zero-point energy, spin–orbit coupling, a Hubbard U or long-range dispersion forces. VASP gives the energies, forces and stresses, and our own optimiser moves the atoms and the cell, with the stress corrected for the finite cutoff."}, "notes": ["Yb's 4f electrons are in the valence. Functionals often place such levels poorly, and we haven't tested LAK on them."], "caution": "Some of these results are doubtful; see the notes after them.", "structure": {"cell": {"a": 6.437, "b": 6.663, "c": 8.466, "beta": 107.23}, "sites": [["K", "2a", 0.2302, 0, 0.4355], ["Yb", "2a", 0.2655, 0.9716, 0.9474], ["Si", "2a", 0.2804, 0.5198, 0.1771], ["S", "2a", 0.0762, 0.5759, 0.934], ["S", "2a", 0.0817, 0.5216, 0.334], ["S", "2a", 0.48, 0.2484, 0.7772], ["S", "2a", 0.4712, 0.2553, 0.2005]], "relaxed_in": "LAK", "starting_structure": "a measured one from the Crystallography Open Database", "before_relaxation": {"space_group": "P2_1", "cell": {"a": 6.316, "b": 6.557, "c": 8.571, "beta": 108.09}, "sites": [["K", "2a", 0.2301, 0, 0.4358], ["Yb", "2a", 0.2693, 0.9786, 0.9505], ["Si", "2a", 0.2821, 0.5157, 0.174], ["S", "2a", 0.0746, 0.5715, 0.931], ["S", "2a", 0.0833, 0.5148, 0.3298], ["S", "2a", 0.4751, 0.2507, 0.7815], ["S", "2a", 0.4825, 0.2515, 0.2002]]}}, "values": {"volume_Å3_per_atom": 24.77, "density_g_per_cm3": 3.53, "formation_energy_eV_per_atom": -1.505, "band_gap_eV": 0.29, "least_direct_gap_eV": 0.33, "magnetic_order": "ferromagnetic", "net_spin_moment_μB_per_formula_unit": 1.0, "largest_atomic_spin_moment_μB": 0.76}, "measured": ["Measured at 298 K: a = 6.316 Å, b = 6.557 Å, c = 8.571 Å and β = 108.09° (Zeitschrift für Kristallographie - New Crystal Structures 220, 293, 2005; COD 8102900). The relaxed volume is 2.8% larger. In the measured cell, the relaxed fractional coordinates put every atom within 0.08 Å of its measured place."], "notes_on_the_results": {"notes": ["Relaxed KYbSiS₄: space group P2_1, 14 atoms in the primitive cell, 24.77 Å³ per atom, 3.53 g/cm³", "Neighbours: K has 8 S at 3.19 to 3.64 Å [1 more S at 4.28 Å]. Yb has 7 S at 2.76 to 2.93 Å. Si has 4 S (1 at 2.10 and 3 at 2.12 Å) [SiS₄ tetrahedron, angles 102 to 115°]. S1 has 1 Si at 2.12 Å, 2 Yb at 2.76 and 2.89 Å and 1 K at 3.21 Å. S2 has 1 Si at 2.10 Å, 1 Yb at 2.76 Å and 3 K (1 at 3.19, 1 at 3.37 and 1 at 3.64 Å). S3 and S4 have 1 Si at 2.12 Å, 2 Yb at 2.79 to 2.93 Å and 2 K at 3.31 to 3.51 Å. The shortest Yb–Si distance is 3.37 Å and K–Si 3.82 Å.", "DFT ends in this structure from the starting structure.", "Formation energy: −1.505 eV per atom, from bcc K (space group Im-3m), fcc Yb (space group Fm-3m), Si (space group Fd-3m) and orthorhombic S₈ (space group Fddd).", "Magnetism: undecided, since the lowest states are too close to rank with confidence. One has opposed spins and no net moment, and the results here are for another, which is ferromagnetic, with a net moment of 1.00 μB per formula unit (μ₀M = 0.067 T). The moments within atomic spheres, whose radii are about 0.4 of each atom's shortest bond and so grow with it, are Yb 0.76, S1 0.04, S2 0.03, S3 0.03, S4 0.04 μB.", "No state is clearly lower than this one, of those found from 11 collinear starts. On the structure relaxed from parallel spins, rougher runs with fewer k-points give the states these energies in meV per Yb, by the share of Yb–Yb pairs that are opposed: all at 4.41 Å, all at 5.04 Å, none at 6.44 Å and none at 8.05 Å, −4.7; half at 4.41 Å, half at 5.04 Å, all at 6.44 Å and half at 8.05 Å, −4.5; none at 4.41 Å, all at 5.04 Å, all at 6.44 Å and none at 8.05 Å, −4.0; half at 4.41 Å, half at 5.04 Å, none at 6.44 Å and half at 8.05 Å, −3.8; parallel, 0. With each relaxed and with the full k-points, the best other state lies 1.1 meV per Yb lower. That is within these runs' error, and here parallel spins are shown. The gap depends on the order: in LAK and on the same k-points, the other state, with opposed spins and no net moment, has a gap that is 0.07 eV wider. The list leaves out further states, from −3.1 up.", "Band gap (LAK): 0.29 eV, from the top of the valence bands at a point near k = (0.3, 0, 0.29) in the majority spin to the bottom of the conduction bands at a point near k = (0, 0.31, 0.5) in the other. The least direct gap within one spin is 0.33 eV, at the zone-boundary point k = (0, 0, 0.5). Here k is in the reciprocal axes of the conventional cell."]}, "run_times": {"this_calculation": ["VASP, LAK single point, 7 runs (14 atoms, light settings): from 9.4 min (24 k-points) to 1.9 h (24 k-points, spin-polarised) on 4 vCPUs (AMD EPYC), summing to 7.3 h.", "VASP, LAK single point, 14 runs (spin-polarised): from 52 min (28 atoms, 32 k-points) to 3.7 h (28 atoms, 30 k-points) on 16 vCPUs, summing to 31 h.", "The learned potential PET-OMat, finite-difference Hessian to precondition DFT's relaxation, 4 runs: from 9 s to 15 s (both of those: 14 atoms) on 4 vCPUs, summing to 48 s.", "VASP, LAK relaxation, unfinished (14 atoms, 60 k-points, spin-polarised): 6.0 h on 16 vCPUs (AMD EPYC).", "VASP, LAK relaxation, 2 runs (14 atoms, spin-polarised): 87 min (30 k-points, 3 steps) and 98 min (18 k-points, 12 steps) on 16 vCPUs (AMD EPYC).", "VASP, LAK relaxation, 2 runs (28 atoms, 18 k-points, spin-polarised): 58 min (4 steps) and 3.2 h (10 steps) on 32 vCPUs.", "VASP, LAK single point with band energies (14 atoms, 60 k-points, bands at 185 k-points, spin-polarised): 2.1 h on 16 vCPUs (AMD EPYC).", "Together these used 842 vCPU-hours."]}}